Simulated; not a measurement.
{"formula": "Ba6Ni5O15", "space_group": "R32", "property": "surface energy and band edges", "of": {"face": "(0 1 -1 2)", "termination": "O, with Ni at 0.29 Å beneath it as cut"}, "method": {"name": "r²SCAN+U (U = 2.4 eV on Ni) on a slab", "program": "dft", "known_error": "Magnets with a gap are untested, and on ten faces of other crystals ionisation energies were on average 0.8 eV too low in r²SCAN and 0.4 eV off in HSE06, and up to 1.7 and 1.1 too low. No slab in those tests had a U."}, "notes": ["The slab was started in the crystal's magnetic order, and no other was tried at the face.", "The band edges are the crystal's own, and leave out the face's states in the gap.", "The moments are sizes, for each element's outermost atoms, however deep those lie. Each is within a sphere whose radius is about 0.4 of its atom's shortest bond, so a change in that bond at the face changes the value by that alone.", "The cut breaks 25.4 Ba–O (2.63 to 3.19 Å) and 8.5 Ni–O (1.86 to 1.96 Å) bonds per nm², for the two new faces together.", "With a U, the d or f electrons at a face may have several states, and no other was sought.", "The slab is bare and stoichiometric. A learned potential (PET-OMat) chose its cut and starting positions, from which r²SCAN+U relaxed it, with its middle held. A reconstruction may have been missed.", "The remaining notes are on the crystal's structure and ground state.", "In our tests on oxides of divalent Mn or Ni, the gap in r²SCAN with a U was mostly too narrow, by up to 1.8 eV.", "r²SCAN+U can choose the wrong magnetic order, or give one to a crystal that really has none."], "caution": "The crystal's structure or ground state is in some doubt; see the notes after the results.", "structure": {"cell": {"a": 9.937, "c": 12.726}, "sites": [["Ba", "9d", 0.6487, 0, 0], ["Ba", "9e", 0.3356, 0, 0.5], ["Ni", "3a", 0, 0, 0], ["Ni", "6c", 0, 0, 0.2099], ["Ni", "6c", 0, 0, 0.4049], ["O", "9e", 0.8564, 0, 0.5], ["O", "18f", 0.0076, 0.1499, 0.6865], ["O", "18f", 0.014, 0.8596, 0.1239]], "relaxed_in": "r²SCAN+U (U = 2.4 eV on Ni)", "starting_structure": "a calculated one from the Materials Project", "slab": {"atoms": 78, "thickness_A": 15.3, "surface_cell": {"a": 7.13, "b": 9.94, "gamma": 90.0}}}, "values": {"surface_energy_J_per_m2": 1.11, "ionisation_energy_eV": 4.67, "electron_affinity_eV": 3.24, "gap_at_face_eV": 0.5, "filled_surface_states_above_valence_top_eV": 0.35, "empty_surface_states_below_conduction_bottom_eV": 0.58, "tensile_surface_stress_averaged_over_directions_N_per_m": -1.5, "outer_atoms_move_out_from_slab_middle_A": {"O": -0.1}, "moment_within_spheres_of_topmost_atoms_μB": {"Ni": 0.91}, "their_moment_within_spheres_in_the_crystal_μB": {"Ni": 0.03}}, "ground_state": {"method": "r²SCAN+U", "program": "dft", "energy_above_hull_meV_per_atom": 0, "magnetic_order": "ferromagnetic", "kind_of_order_is_decided_in_this_method": false}, "notes_on_the_results": {"notes": ["A calculation of the band edges in HSE06 failed.", "Another cut of this face gives 0.99 J/m².", "The remaining notes are on the crystal's structure and ground state.", "The magnetic order is undecided, since the lowest states are too close to rank with confidence. The spins lie 7.1 Å or more apart and hardly couple, so they would be paramagnetic at all but the lowest temperatures."]}, "run_times": {"this_property": ["The learned potential PET-OMat, first guess at the structure, which DFT may not use (26 atoms): 12 s on 4 vCPUs (AMD EPYC).", "The learned potential PET-OMat, screening and relaxations of candidate slabs, 4 runs: from 63 s (at most 96 atoms, 1 face) to 5.1 min (at most 200 atoms, 7 faces) on 16 vCPUs, summing to 10 min.", "r²SCAN+U single point, 5 runs (spin-polarised, cell with vacuum): from 16 min (130 atoms, 6 k-points) to 43 min (130 atoms, 12 k-points) on 32 vCPUs (AMD EPYC), summing to 2.3 h.", "r²SCAN+U single point, 2 runs (26 atoms, spin-polarised): 3.1 min (36 k-points) and 3.6 min (30 k-points) on 4 vCPUs (Intel Xeon).", "r²SCAN+U single point, 14 runs (spin-polarised): from 77 s (26 atoms, 80 k-points) to 34 min (78 atoms, 16 k-points, cell with vacuum) on 16 vCPUs (AMD EPYC), summing to 2.1 h.", "r²SCAN+U relaxation in a fixed cell, 5 runs (spin-polarised, cell with vacuum): from 13 min (52 atoms, 9 k-points, 9 steps) to 81 min (78 atoms, 12 k-points, 9 steps) on 16 vCPUs (AMD EPYC), summing to 3.7 h.", "r²SCAN+U relaxation in a fixed cell, 4 runs (spin-polarised, cell with vacuum): from 28 min (78 atoms, 16 k-points, 5 steps) to 82 min (52 atoms, 9 k-points, 10 steps) on 32 vCPUs (AMD EPYC), summing to 4.1 h.", "r²SCAN+U single point with band energies, 4 runs (spin-polarised, cell with vacuum): from 10 min (78 atoms, 12 k-points, bands at 14 k-points) to 73 min (130 atoms, 12 k-points, bands at 17 k-points) on 32 vCPUs, summing to 1.9 h.", "r²SCAN+U single point with band energies (26 atoms, 3×3×3 k-mesh, bands at 1 k-point, spin-polarised): 39 s on 4 vCPUs (AMD EPYC).", "HSE06 single point with band energies (26 atoms, 3×3×3 k-mesh, bands at 4 k-points, spin-polarised): 6.5 min on 16 vCPUs (Intel Xeon).", "HSE06 single point (78 atoms, 6 k-points, spin-polarised, cell with vacuum): 2.3 h on 32 vCPUs (AMD EPYC).", "HSE06 single point (52 atoms, 9 k-points, spin-polarised, cell with vacuum): 3.4 h on 16 vCPUs (AMD EPYC).", "r²SCAN+U single point, with its SCF unconverged, 3 runs (spin-polarised, cell with vacuum): from 15 min (52 atoms, 16 k-points) to 31 min (78 atoms, 9 k-points) on 16 vCPUs (AMD EPYC), summing to 74 min.", "r²SCAN+U relaxation in a fixed cell, with its SCF unconverged, 3 runs (spin-polarised, cell with vacuum): from 6.3 min (52 atoms, 9 k-points) to 47 min (78 atoms, 16 k-points) on 16 vCPUs (AMD EPYC), summing to 65 min.", "r²SCAN+U relaxation in a fixed cell, with its SCF unconverged (78 atoms, 16 k-points, spin-polarised, cell with vacuum, 4 steps): 2.5 h on 32 vCPUs (AMD EPYC).", "r²SCAN+U relaxation in a fixed cell, out of memory (78 atoms, 16 k-points, spin-polarised, cell with vacuum): 13 s on 32 vCPUs (AMD EPYC).", "HSE06 single point, unfinished, 2 runs (52 atoms, 6 k-points, spin-polarised, cell with vacuum): 8.3 h each on 16 vCPUs (AMD EPYC).", "Together these used 877 vCPU-hours.", "These runs were for 5 cuts of its faces together."]}}